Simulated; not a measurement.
{"formula": "Ge3Si2O(PO4)6", "space_group": "P-31c", "property": "pair of antisites", "of": {"defect": "Ge and Si on each other's sites", "charge": 0}, "method": {"name": "r²SCAN supercell, relaxed in a fixed cell", "program": "dft", "known_error": "It wasn't checked against measurement; in our tests larger cells changed it by up to 0.52 eV, and may change it by more where the two atoms aren't neighbours or leave their sites."}, "notes": ["Two nearby atoms of unlike elements, from among Ge and Si, were exchanged in a supercell of 216 atoms that repeats every 13.8 Å, and all atoms were relaxed in the fixed cell.", "Only the neutral defect was calculated, though in a crystal with a gap a charged one may cost less.", "An element's sites are numbered in the order in which the structure lists them.", "The remaining notes are on the crystal's structure and ground state.", "The gap in r²SCAN is typically 20 to 30% too narrow, by our tests."], "structure": {"cell": {"a": 7.98, "c": 16.496}, "sites": [["Ge", "2c", "1/3", "2/3", 0.25], ["Ge", "4f", "1/3", "2/3", 0.5241], ["Si", "4e", 0, 0, 0.1531], ["P", "12i", 0.0475, 0.3855, 0.3922], ["O", "2a", 0, 0, 0.25], ["O", "12i", 0.0463, 0.207, 0.8828], ["O", "12i", 0.1155, 0.5405, 0.9105], ["O", "12i", 0.1373, 0.4717, 0.311], ["O", "12i", 0.1988, 0.4445, 0.4592]], "relaxed_in": "r²SCAN", "starting_structure": "a measured one from the Crystallography Open Database"}, "values": {"energy_to_exchange_two_nearby_atoms_eV": 0.78}, "ground_state": {"method": "r²SCAN", "program": "dft", "energy_above_hull_meV_per_atom": 0, "magnetic_order": "none"}, "notes_on_the_results": {"notes": ["The cheapest pair is Ge1–Si (4.88 Å), whose exchange takes 0.78 eV.", "The mean distance to the atoms that were nearest to each site goes from 1.86 to 1.77 Å with Si on Ge1's site (6 O) and from 1.61 to 1.72 Å with Ge on Si's site (4 O).", "The crystal's gap in r²SCAN is 5.36 eV, and the swap leaves no level deep in it, and no free electrons or holes.", "A learned potential (PET-OMat) finds the crystal itself ready to distort, which may be its own error, so DFT started from the undistorted crystal. Other minima weren't looked for, and one may be lower. Also relaxed: Ge2–Si (5.46 Å), 0.01 eV higher; Ge2–Si (5.08 Å), 0.02 eV higher."]}, "run_times": {"this_property": ["Choice of a supercell: 1 s on 16 vCPUs (AMD EPYC).", "The learned potential PET-OMat, relaxations of a supercell with an antisite pair (216 atoms, 3 defect positions): 3.8 min on 16 vCPUs (AMD EPYC).", "r²SCAN relaxation in a fixed cell, 4 runs (216 atoms, 9 k-points): from 3.1 min (6 steps) to 4.0 min (7 steps) on 16 vCPUs (Intel Xeon), summing to 14 min.", "r²SCAN single point, 10 runs: from 37 s (72 atoms, 27 k-points) to 6.6 min (216 atoms, 9 k-points, spin-polarised) on 16 vCPUs, summing to 39 min.", "Together these used 15 vCPU-hours.", "Its runs, timed or not, include those on the perfect crystal."]}}